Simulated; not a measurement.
{"formula": "Li2Ce2As2O", "space_group": "I4/mmm", "property": "band gap", "method": {"name": "HSE06, without phonons or spin–orbit coupling", "program": "dft", "known_error": "We have no test on such magnets, and in our tests on 44 magnetic insulators of 3d metals HSE06 missed the measured gap by 0.7 eV on average."}, "notes": ["The least direct gap is taken within one spin.", "HSE06's band edges were sought on its k-mesh, at points where the ground state's bands lie at or near their edges, and where its own levels pointed to a narrower gap. So a place that symmetry doesn't fix is usually taken from those bands, and is only rough.", "Coordinates of k are in the reciprocal axes of the conventional cell.", "The remaining notes are on the crystal's structure and ground state.", "r²SCAN leaves the 4f electron of trivalent Ce at the Fermi level, which can make an insulator a metal. A partly filled 4f shell has several states in r²SCAN, and a calculation can end in one that is up to 0.1 eV per atom above the lowest.", "r²SCAN can give a metal moments that are too large, or that the real one lacks, and can choose the wrong order."], "caution": "The crystal's structure or ground state is in some doubt; see the notes after the results.", "structure": {"cell": {"a": 4.27, "c": 15.259}, "sites": [["Li", "4c", 0, 0.5, 0], ["Ce", "4e", 0, 0, 0.1526], ["As", "4e", 0, 0, 0.3614], ["O", "2a", 0, 0, 0]], "relaxed_in": "r²SCAN", "starting_structure": "a calculated one from the Alexandria database"}, "values": {"band_gap_eV": 0.15, "gap_type": "between opposite spins", "valence_top_at": "near k = (0, 0, 0.24)", "conduction_bottom_at": "Γ", "least_direct_gap_eV": 0.21, "least_direct_gap_at": "Γ"}, "ground_state": {"method": "r²SCAN", "program": "dft", "energy_above_hull_meV_per_atom": 30, "band_gap_eV": 0.0, "magnetic_order": "ferromagnetic", "kind_of_order_is_decided_in_this_method": false}, "notes_on_the_results": {"notes": ["The valence top is in the minority spin, and the conduction bottom in the other.", "At their nearest, the two edges' k-points lie 0.10 Å⁻¹ apart.", "The remaining notes are on the crystal's structure and ground state.", "The magnetic order is undecided, since the lowest states are too close to rank with confidence."]}, "run_times": {"this_property": ["HSE06 single point with band energies, 7 runs (7 atoms, 147 k-points, spin-polarised): from 2.6 min (bands at 4 k-points) to 5.7 min (bands at 6 k-points) on 16 vCPUs (Intel Xeon), summing to 27 min.", "PBEsol+U single point, 2 runs (7 atoms, 25 k-points, spin-polarised): 8 to 11 s each on 4 vCPUs (Intel Xeon).", "PBEsol+U search for the lowest filling of the orbitals (7 atoms, 25 k-points, spin-polarised, light settings): 12 s on 4 vCPUs (Intel Xeon).", "Together these used 7.1 vCPU-hours."]}}